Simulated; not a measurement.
{"formula": "NaCaNi", "space_group": "P-3m1", "property": "electric field gradients and quadrupole couplings", "method": {"name": "r²SCAN", "program": "our DFT code", "known_error": "In our tests on 74 crystals, none a known magnet or with a U, 83 quadrupole couplings lay typically 10% from the measured ones, but small ones can be far off, and in four salts with nearly degenerate d orbitals Fe's Mössbauer splittings were mostly 1.6 to 3 times too large."}, "notes": ["The gradients are for atoms at rest. Vzz is the tensor's principal value of largest size. A coupling is the size of eQVzz/h, for the isotope's tabulated quadrupole moment Q (Stone, IAEA, INDC(NDS)-0833, 2021).", "The gradient at Ni is less sure than the known error says. In our repeats of gradients over 0.3 × 10²¹ V/m² that passed our other checks, our DFT code's and VASP's sizes differed by over a quarter at 17 of 48 sites of Ni and 12 of 44 of Ir, against 4% of all others.", "The gradients are those of the magnetic state, whose order, uneven filling of the orbitals or slight distortion can give a site a gradient or an asymmetry that the structure's symmetry forbids. Where it makes a site's atoms differ, the largest is given. An NQR line leaves out the hyperfine field of that order, which would split it."], "caution": "Some of these results are doubtful; see the notes after them.", "values": {"sites": {"Na": {"Vzz_1e21_V_per_m2": 0.17, "asymmetry": 0.0, "Vzz_axis": "along c", "isotope": "23Na", "quadrupole_coupling_size_MHz": 0.426, "highest_NQR_line_MHz": 0.213}, "Ca": {"Vzz_1e21_V_per_m2": -0.33, "asymmetry": 0.0, "isotope": "43Ca", "quadrupole_coupling_size_MHz": 0.323, "highest_NQR_line_MHz": 0.069}, "Ni": {"Vzz_1e21_V_per_m2": -3.71, "asymmetry": 0.0, "isotope": "61Ni", "quadrupole_coupling_size_MHz": 14.6, "highest_NQR_line_MHz": 7.28}}}, "structure": {"cell": {"a": 3.944, "c": 13.284}, "sites": [["Na", "2d", "1/3", "2/3", 0.1138], ["Ca", "2c", 0, 0, 0.3602], ["Ni", "2d", "1/3", "2/3", 0.4996]], "relaxed_in": "r²SCAN", "starting_structure": "a calculated one from the Alexandria database"}, "ground_state": {"method": "r²SCAN", "program": "our DFT code", "energy_above_hull_meV_per_atom": 6, "magnetic_order": "ferromagnetic", "kind_of_order_is_decided_in_this_method": false}, "notes_on_the_results": {"notes": ["At Na, a coarser mesh of k-points changes the gradient by 8%.", "At Ca and Ni, a coarser mesh of k-points may change the gradient by up to a quarter, or by 0.04 × 10²¹ V/m² where it is small.", "The remaining notes are on the crystal's structure and ground state.", "The magnetic order is undecided, since the lowest states are too close to rank with confidence. DFT often gives a metal weak moments that the real one lacks, so this one's may not be real."]}, "run_times": {"this_property": ["Our DFT code, r²SCAN single point with electric field gradients, 2 runs (6 atoms, spin-polarised): 13 s (1,280 k-points) and 27 s (3,024 k-points) on 16 vCPUs (AMD EPYC)."]}}